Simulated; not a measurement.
{"property": "core-level binding energies and their shifts (XPS)", "surface": "bare Ge(100), with buckled dimers (p(2×2))", "species": "What this step leaves on the surface.", "step": "Dissociative adsorption, on bare Ge(100), with buckled dimers (p(2×2)): Zr(NMe₂)₄ dissociates at its bond to NMe₂", "equation": "Zr(NMe₂)₄ → Zr(NMe₂)₃* + NMe₂*", "notation": "A star marks what is bound to the surface. NMe₂ is dimethylamido.", "molecules": ["Zr(NMe₂)₄, tetrakis(dimethylamido)zirconium (TDMAZ)"], "structure_from": "r²SCAN+rVV10 in our DFT code relaxed it, after a search with a learned potential. In that functional the step's energy is -2.90 eV, where a negative one is downhill. That doesn't show that the step occurs, and the product may have lower forms.", "series": ["Core levels after a step on several surfaces: Zr(NMe₂)₄ dissociates at its bond to NMe₂, changing the surface", "Core levels after a step on bare Ge(100), with buckled dimers (p(2×2)): M(NMe₂)₄ dissociates at its bond to NMe₂, changing the central atom M", "Core levels after a step on bare Ge(100), with buckled dimers (p(2×2)): ZrL₄ dissociates at its bond to L, changing the ligand L", "Core levels after a step on bare Ge(100), with buckled dimers (p(2×2)): a precursor of Zr dissociates at its bond to NMe₂, changing the rest of the precursor"], "slab": "The slab was cut from the bulk crystal, with 7 atomic layers and an H-capped back. The lowest 2 layers and their H are held. Here its cell has 56 Ge, 40 H, Zr, 8 C and 4 N in all, on 1.28 nm², which makes 0.78 of the added species per nm². The p(2×2) buckling stands in for the real face's closely related c(4×2).", "definition": "A binding energy is the energy that takes one electron out of that atom's core shell, with the other electrons relaxed and the nuclei held, as in the main line of an X-ray photoelectron spectrum (XPS). It counts from the clean face's vacuum level, with the substrate's own lines held where they are on the clean face, as spectra are aligned in practice. A measured spectrum counts from the sample's Fermi level, and so lies several eV lower, so it's the distances between the lines here, the substrate's included, that compare with one. A shift is this line less the other, so that a positive one is a higher binding energy. Its initial-state part is the change in the depth of the shell's Kohn–Sham level without a hole, and its final-state part is the rest, which is negative where the hole is better screened. Satellites, multiplets and vibrations are left out.", "method": "Plane-wave PAW DFT in VASP 6.6.1, in r²SCAN, HSE06 and PBEsol, all on that one structure, with a cutoff of 450 eV, real-space projectors, Gaussian smearing of 0.05 eV, a shifted 2×2 mesh, and the Coulomb kernel cut off across the vacuum. The PAW files are Ge_d, H, Zr_sv, C and N_GW. Each energy is the difference of two self-consistent total energies, with and without the hole (ΔSCF). The hole is spherical and has no spin, and the rest of the core is frozen. The runs have no spin. The electron leaves the slab. Our own classical correction turns the thin slab, with a hole in every cell, into a thick solid with one hole. It treats the hole as a charge in a layered dielectric (after Komsa and Pasquarello, Phys. Rev. Lett. 110, 095505, 2013), whose permittivity is the slab's own answer to a field in r²SCAN. With a hole the bands' fillings are held, with few or no empty bands, so VASP's warnings of too few bands and of their order are expected. The energy is minimised until a step gains under 3 meV, or for at most 16 steps (twice, if those still gain over 30), in PBEsol from the ground state's orbitals, and then in each other functional from the last one's. That aims at the state which grows out of the ground state, though where the hole pulls an empty level down, electrons can drift into it. Ge's 3d shell is in the valence, so a hole in its 3p shell stands in for one in 3d. HSE06 took one point of that mesh, plus r²SCAN's change from there to the whole mesh. Charges are Bader's, from critic2, and count the hole's own. They're only a rough guide to a shift, since a hole makes its atom's basin swell, and the border between two atoms of one element moves easily. So a species' gain of Bader electrons overstates what the hole draws from the slab, most of all where its atom is bonded to the surface. A bond here is a distance within about 0.4 Å of the sum of two covalent radii.", "scale": "The calculation gives only differences, so each functional is made to match one measured line of each element, which no shift depends on: Zr 3d5/2 at 178.8 eV from the Fermi level in zirconium (as given by the X-Ray Data Booklet), with HSE06 made to match r²SCAN on ZrCl4 gas instead; N 1s at 405.52 eV in NH3 gas (as given by Jana and Herbert, 2023); C 1s at 290.84 eV in CH4 gas (as given by Wang and Chong, 2025); Ge 3d5/2 at 36.85 eV in GeH4 gas (our estimate from the unresolved doublet's 36.9 eV in Perry and Jolly, 1973, on a later calibration). ", "known_errors": "Our lab check was on bare and ended faces of Si, Ge, diamond and SiC, small organic molecules on Si and Ge, and bare III–V faces. r²SCAN missed 31 measured shifts between two lines of one element in one sample by 0.12 eV on average, or 25% of their mean size (HSE06 by 0.12 eV and PBEsol by 0.14 eV), and by 0.6 at most, and had the right sign in 24 of the 25 of 0.2 eV or more. It missed 6 distances between lines of unlike elements by 0.17 eV on average, or 0.06% (HSE06 by 0.16 eV and PBEsol by 0.24 eV), and by 0.3 at most. In a change of those from one species or surface to another it missed by 0.23 eV, or 25% of the changes' mean size. That met our own marks. It had no case like this one, with such a species on this sort of substrate, so these values' errors may be larger. A transition metal's own line in a compound is less sure: r²SCAN missed 6 measured shifts of Ti, Cr, Fe and Co between gases by 0.45 eV on average, or 18% (HSE06 by 0.30 eV). The scale of Zr is set in a metallic crystal, and carries over to other materials less well. On such scales r²SCAN's binding energies of gases were off from measurements by -0.1 to +0.1 eV for Sn, -1.2 to -0.3 eV for Ti, -1.1 to -0.3 eV for Cr, +0.3 to +0.4 eV for Fe and +0.2 to +0.9 eV for Co (at most 0.3%), and no other element was tested. A distance between such a line and another element's has that error too, and shifts between like compounds should be surer. On the molecules by which we chose the PAW files, r²SCAN's shifts differed on average from those of all-electron PySCF, whose whole core relaxes, by 0.05 eV for Zr (2%; 4 molecules; 0.05 eV in the final-state part alone), 0.04 eV for N (1%; 8 molecules; 0.02 eV in the final-state part alone), 0.05 eV for C (1%; 10 molecules; 0.03 eV in the final-state part alone) and 0.04 eV for Ge (1%; 5 molecules; 0.10 eV in the final-state part alone). In tests on a few insulators and semiconductors, a line moved by 0.03 eV on average and 0.16 at most with the holes twice as far apart, at the same coverage (21 holes, in PBEsol); by 0.03 eV on average and 0.10 at most with a thicker slab (9 holes, in PBEsol); by 0.01 eV on average and 0.08 at most with a finer k-mesh (15 holes, in PBEsol); by 0.03 eV on average and 0.13 at most with a cutoff of 600 eV and exact projectors (9 holes, in r²SCAN). No shift of a surface species from a free molecule was checked against measurements, and such a one also has the error of the face's vacuum level. The lines are for this coverage, and include the field of the species in the other cells. In three PBEsol tests outside metals, a quarter of the coverage moved a line by 0.14 to 0.37 eV, or 14 to 27% of the species' change to the vacuum level. A line also depends on its structure: bonds 0.02 Å shorter moved one molecule's Hf 4f by 0.22 eV.", "substrate": {"about": "Its own lines are of a hole on one atom near the clean slab's middle, which is only 4 Å under its outermost atoms, moved by their initial-state shifts to the mean of that element's atoms there.", "binding_energy_eV": {"Ge 3d5/2": {"r²SCAN": 33.8, "HSE06": 33.82, "PBEsol": 33.82}}, "standard_deviation_of_those_atoms'_levels_in_r²SCAN_eV": {"Ge": 0.07}, "electronic_permittivity_in_the_slab's_middle_in_r²SCAN": 15.2, "change_of_the_vacuum_level_from_the_clean_face's_in_r²SCAN_eV": -1.28}, "lines": [{"line": "Zr 3d5/2", "atom": "Zr1", "which_is": "Zr in C6H18N3Zr, bonded to 3 N, and to 2 Ge of the surface", "atoms_like_it_with_itself": 1, "bond_lengths_ang": {"N": [2.01, 2.02, 2.25], "surface Ge": [2.72, 3.22]}, "height_over_the_clean_face's_outermost_heavy_atom_ang": 1.5, "doubt": "Its energy was slow to settle, probably as electrons drifted into a level that the hole pulls down. So every functional's value may include some or all of that transfer, and a measured line may be split, or lie higher. ", "binding_energy_eV": {"r²SCAN": 185.4, "HSE06": 185.29, "PBEsol": 185.05}, "shifts": [{"from": "free Zr(NMe2)4's Zr bonded to 4 N", "eV": {"r²SCAN": 0.18, "HSE06": 0.06, "PBEsol": 0.12}, "initial-state_part_in_r²SCAN_eV": 2.23, "final-state_part_in_r²SCAN_eV": -2.05}], "in_r²SCAN": {"bader_charge_without_and_with_the_hole_e": [2.11, 1.84], "species'_gain_of_bader_electrons_with_the_hole": 0.65, "correction_for_the_hole's_images_already_included_eV": 2.61}}, {"line": "N 1s", "atom": "N2", "which_is": "N in C6H18N3Zr, bonded to 2 C and Zr, and to Ge of the surface", "atoms_like_it_with_itself": 1, "bond_lengths_ang": {"C": [1.47, 1.47], "Zr": [2.25], "surface Ge": [2.02]}, "height_over_the_clean_face's_outermost_heavy_atom_ang": 1.3, "binding_energy_eV": {"r²SCAN": 403.96, "HSE06": 404.0, "PBEsol": 404.01}, "shifts": [{"from": "free Zr(NMe2)4's N bonded to 2 C and Zr", "eV": {"r²SCAN": 1.12, "HSE06": 1.12, "PBEsol": 1.0}, "initial-state_part_in_r²SCAN_eV": 2.93, "final-state_part_in_r²SCAN_eV": -1.81}], "in_r²SCAN": {"bader_charge_without_and_with_the_hole_e": [-1.32, -1.24], "species'_gain_of_bader_electrons_with_the_hole": 0.35, "correction_for_the_hole's_images_already_included_eV": 2.59}}, {"line": "C 1s", "atom": "C3", "which_is": "C in C6H18N3Zr, bonded to 3 H and N", "atoms_like_it_with_itself": 5, "bond_lengths_ang": {"H": [1.09, 1.1, 1.1], "N": [1.45]}, "height_over_the_clean_face's_outermost_heavy_atom_ang": 4.5, "binding_energy_eV": {"r²SCAN": 291.18, "HSE06": 291.11, "PBEsol": 291.07}, "shifts": [{"from": "free Zr(NMe2)4's C bonded to 3 H and N (the mean of 8 such atoms, at 290.89 eV in r²SCAN, which lie from 290.81 to 290.98)", "eV": {"r²SCAN": 0.28, "HSE06": 0.19, "PBEsol": 0.2}, "initial-state_part_in_r²SCAN_eV": 1.45, "final-state_part_in_r²SCAN_eV": -1.17}], "in_r²SCAN": {"bader_charge_without_and_with_the_hole_e": [0.43, -0.72], "species'_gain_of_bader_electrons_with_the_hole": 0.29, "range_of_the_like_atoms'_initial-state_shifts_from_this_one_eV": [-0.13, 0.09], "correction_for_the_hole's_images_already_included_eV": 3.2}}, {"line": "C 1s", "atom": "C4", "which_is": "C in C6H18N3Zr, bonded to 3 H and N", "atoms_like_it_with_itself": 1, "bond_lengths_ang": {"H": [1.1, 1.1, 1.1], "N": [1.47]}, "height_over_the_clean_face's_outermost_heavy_atom_ang": 1.1, "binding_energy_eV": {"r²SCAN": 290.94, "HSE06": 290.92, "PBEsol": 290.76}, "shifts": [{"from": "free Zr(NMe2)4's C bonded to 3 H and N (the mean of 8 such atoms, at 290.89 eV in r²SCAN, which lie from 290.81 to 290.98)", "eV": {"r²SCAN": 0.05, "HSE06": 0.0, "PBEsol": -0.11}, "initial-state_part_in_r²SCAN_eV": 1.99, "final-state_part_in_r²SCAN_eV": -1.94}], "in_r²SCAN": {"bader_charge_without_and_with_the_hole_e": [0.33, -0.82], "species'_gain_of_bader_electrons_with_the_hole": 0.26, "correction_for_the_hole's_images_already_included_eV": 2.59}}, {"line": "N 1s", "atom": "N5", "which_is": "N in C2H6N, bonded to 2 C, and to Ge of the surface", "atoms_like_it_with_itself": 1, "bond_lengths_ang": {"C": [1.45, 1.45], "surface Ge": [1.88]}, "height_over_the_clean_face's_outermost_heavy_atom_ang": 1.3, "binding_energy_eV": {"r²SCAN": 402.61, "HSE06": 402.58, "PBEsol": 402.72}, "shifts": [{"from": "free Zr(NMe2)4's N bonded to 2 C and Zr", "eV": {"r²SCAN": -0.24, "HSE06": -0.29, "PBEsol": -0.3}, "initial-state_part_in_r²SCAN_eV": 1.4, "final-state_part_in_r²SCAN_eV": -1.64}], "in_r²SCAN": {"bader_charge_without_and_with_the_hole_e": [-1.25, -1.19], "species'_gain_of_bader_electrons_with_the_hole": 0.31, "correction_for_the_hole's_images_already_included_eV": 2.58}}, {"line": "N 1s", "atom": "N6", "which_is": "N in C6H18N3Zr, bonded to 2 C and Zr", "atoms_like_it_with_itself": 2, "bond_lengths_ang": {"C": [1.45, 1.45], "Zr": [2.02]}, "height_over_the_clean_face's_outermost_heavy_atom_ang": 3.3, "binding_energy_eV": {"r²SCAN": 403.14, "HSE06": 403.11, "PBEsol": 403.24}, "shifts": [{"from": "free Zr(NMe2)4's N bonded to 2 C and Zr", "eV": {"r²SCAN": 0.29, "HSE06": 0.24, "PBEsol": 0.22}, "initial-state_part_in_r²SCAN_eV": 1.91, "final-state_part_in_r²SCAN_eV": -1.62}], "in_r²SCAN": {"bader_charge_without_and_with_the_hole_e": [-1.29, -1.21], "species'_gain_of_bader_electrons_with_the_hole": 0.36, "range_of_the_like_atoms'_initial-state_shifts_from_this_one_eV": [0.0, 0.1], "correction_for_the_hole's_images_already_included_eV": 2.86}}, {"line": "C 1s", "atom": "C7", "which_is": "C in C2H6N, bonded to 3 H and N", "atoms_like_it_with_itself": 2, "bond_lengths_ang": {"H": [1.09, 1.1, 1.11], "N": [1.45]}, "height_over_the_clean_face's_outermost_heavy_atom_ang": 1.4, "binding_energy_eV": {"r²SCAN": 290.03, "HSE06": 289.98, "PBEsol": 289.94}, "shifts": [{"from": "free Zr(NMe2)4's C bonded to 3 H and N (the mean of 8 such atoms, at 290.89 eV in r²SCAN, which lie from 290.81 to 290.98)", "eV": {"r²SCAN": -0.86, "HSE06": -0.93, "PBEsol": -0.93}, "initial-state_part_in_r²SCAN_eV": 0.8, "final-state_part_in_r²SCAN_eV": -1.66}], "in_r²SCAN": {"bader_charge_without_and_with_the_hole_e": [0.41, -0.78], "species'_gain_of_bader_electrons_with_the_hole": 0.18, "range_of_the_like_atoms'_initial-state_shifts_from_this_one_eV": [0.0, 0.1], "correction_for_the_hole's_images_already_included_eV": 2.63}}, {"line": "Ge 3d5/2", "atom": "Ge8", "which_is": "surface Ge bonded to 4 Ge, and to Zr of the species", "atoms_like_it_with_itself": 1, "bond_lengths_ang": {"Ge": [2.45, 2.48, 2.5, 2.53], "species Zr": [3.22]}, "height_over_the_clean_face's_outermost_heavy_atom_ang": -1.7, "binding_energy_eV": {"r²SCAN": 33.76, "HSE06": 33.8, "PBEsol": 33.77}, "shifts": [{"from": "the substrate's own line", "eV": {"r²SCAN": -0.04, "HSE06": -0.03, "PBEsol": -0.05}, "initial-state_part_in_r²SCAN_eV": -0.06, "final-state_part_in_r²SCAN_eV": 0.02}], "in_r²SCAN": {"bader_charge_without_and_with_the_hole_e": [-0.22, -0.53], "correction_for_the_hole's_images_already_included_eV": 2.4}}, {"line": "Ge 3d5/2", "atom": "Ge9", "which_is": "surface Ge bonded to 3 Ge, and to N of the species", "atoms_like_it_with_itself": 2, "bond_lengths_ang": {"Ge": [2.45, 2.47, 2.5], "species N": [1.88]}, "height_over_the_clean_face's_outermost_heavy_atom_ang": -0.5, "binding_energy_eV": {"r²SCAN": 33.93, "HSE06": 33.97, "PBEsol": 33.92}, "shifts": [{"from": "the substrate's own line", "eV": {"r²SCAN": 0.13, "HSE06": 0.15, "PBEsol": 0.1}, "initial-state_part_in_r²SCAN_eV": -0.07, "final-state_part_in_r²SCAN_eV": 0.2}], "in_r²SCAN": {"bader_charge_without_and_with_the_hole_e": [0.52, 0.27], "range_of_the_like_atoms'_initial-state_shifts_from_this_one_eV": [0.0, 0.28], "correction_for_the_hole's_images_already_included_eV": 2.43}}, {"line": "Ge 3d5/2", "atom": "Ge10", "which_is": "surface Ge bonded to 3 Ge, and to Zr of the species", "atoms_like_it_with_itself": 1, "bond_lengths_ang": {"Ge": [2.46, 2.5, 2.53], "species Zr": [2.72]}, "height_over_the_clean_face's_outermost_heavy_atom_ang": -0.3, "binding_energy_eV": {"r²SCAN": 33.51, "HSE06": 33.56, "PBEsol": 33.55}, "shifts": [{"from": "the substrate's own line", "eV": {"r²SCAN": -0.29, "HSE06": -0.26, "PBEsol": -0.27}, "initial-state_part_in_r²SCAN_eV": -0.32, "final-state_part_in_r²SCAN_eV": 0.03}], "in_r²SCAN": {"bader_charge_without_and_with_the_hole_e": [-0.33, -0.6], "correction_for_the_hole's_images_already_included_eV": 2.43}}], "agreement_of_the_functionals": {"shifts_whose_sign_they_agree_on": 7, "shifts_whose_sign_they_disagree_on": 0, "other_shifts_within_0.1_eV_of_zero_in_one_or_more": 3, "their_mean_span": "0.08 eV, or 23% of the shifts' mean size"}, "clean_face's_top_atoms'_binding_energies_in_r²SCAN_eV": ["Ge bonded to 3 Ge, 0.0 Å deep: 33.29", "Ge bonded to 4 Ge, 1.6 Å deep: 33.65", "Ge bonded to 3 Ge, 0.8 Å deep: 33.86"], "structure": {"about": "In Å, with z along the outward normal. The atoms with lines are numbered, and the rest of the species and the slab's nearest atoms follow.", "cell_ang": [[11.313, 0.0, 0.0], [0.0, 11.313, 0.0], [0.0, 0.0, 25.0]], "atoms": ["Zr1 0.00 0.00 0.00", "N2 -1.28 -1.85 -0.21", "C3 0.78 0.29 3.06", "C4 -2.52 -1.09 -0.35", "N5 4.12 -2.02 -0.17", "N6 0.80 -0.43 1.80", "C7 4.88 -3.25 -0.05", "Ge8 0.19 -0.61 -3.16", "Ge9 3.78 -1.50 -1.95", "Ge10 2.07 0.31 -1.74", "C 4.67 -0.98 0.68", "H 4.67 -1.32 1.72", "H 5.71 -0.71 0.42", "H 4.06 -0.07 0.62", "H 5.94 -3.14 -0.34", "H 4.44 -4.03 -0.67", "H 4.86 -3.60 0.99", "C 1.50 -1.69 1.90", "H 1.80 0.52 3.39", "H 0.23 1.22 2.96", "H 0.31 -0.31 3.85", "H 1.59 -2.18 0.92", "H 0.99 -2.38 2.59", "H 2.53 -1.55 2.25", "C -2.09 2.33 0.87", "N -0.83 1.78 0.43", "C 0.24 2.76 0.47", "H -2.89 1.59 0.83", "H -2.40 3.18 0.24", "H -2.01 2.71 1.90", "H 1.21 2.30 0.22", "H 0.09 3.57 -0.26", "H 0.33 3.21 1.47", "C -1.42 -2.86 0.84", "H -0.52 -3.47 0.90", "H -1.60 -2.38 1.81", "H -2.26 -3.53 0.61", "H -2.40 -0.25 -1.05", "H -3.34 -1.70 -0.75", "H -2.85 -0.69 0.62", "Ge -0.71 -2.62 -1.98", "Ge 1.49 -2.02 -4.69", "Ge 2.72 -3.39 -3.09", "Ge 2.90 2.16 -3.13", "Ge 5.70 -0.42 -3.08", "Ge -1.36 0.85 -4.43", "Ge 6.65 1.33 -1.55", "Ge -2.02 4.39 -2.32", "Ge -3.70 6.06 -1.49", "Ge 1.11 -4.38 -1.44", "Ge -2.75 -3.53 -3.08", "Ge -2.91 2.26 -3.09", "Ge 0.12 5.29 -3.07", "Ge -5.44 5.17 -3.09"]}, "run_times": ["the ground state of a slab in VASP, in PBEsol and then r²SCAN, with its answer to a field (109 atoms): 1,434 s on 16 vCPUs (Intel Xeon).", "the ground state of a slab in VASP, in PBEsol and then r²SCAN and then HSE06 (109 atoms): 2,649 s on 16 vCPUs (AMD EPYC).", "a core hole of a slab in VASP, in PBEsol and then r²SCAN, 10 runs (109 atoms): 575 to 1,038 s each on 16 vCPUs (AMD EPYC, Intel Xeon).", "a core hole of a slab in VASP, in PBEsol and then r²SCAN and then HSE06, 10 runs (109 atoms): 1,451 to 2,778 s each on 16 vCPUs (AMD EPYC, Intel Xeon).", "a core hole of a slab in VASP, in r²SCAN (109 atoms): 768 s on 16 vCPUs (Intel Xeon).", "a core hole of a slab in VASP, in r²SCAN and then HSE06 (109 atoms): 2,117 s on 16 vCPUs (AMD EPYC)."]}